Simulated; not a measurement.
{"formula": "BaCuScS3", "space_group": "Cmcm", "property": "spin–orbit splittings at the band edges", "method": {"name": "r²SCAN with spin–orbit coupling", "program": "dft", "known_error": "In our tests on 11 semiconductors with no atom heavier than tellurium, r²SCAN's split-off energies were typically 5% under the measured ones (in Carrier and Wei, arXiv:cond-mat/0403409), while its gaps are usually too narrow, and its spin splittings have had only one test against measurement (Sakano et al., arXiv:1205.3005)."}, "notes": ["The bands, and so the gap, were made self-consistent with spin–orbit coupling, with no atom moved.", "The crystal has an inversion, which with time reversal keeps every level twofold, so no band's spins are split.", "Coordinates of k are in the reciprocal axes of the conventional cell.", "The remaining notes are on the crystal's structure and ground state.", "r²SCAN puts Cu's and Ag's filled d levels too high, so such a compound's gap is typically 0.6 to 1.1 eV too narrow, and can close."], "structure": {"cell": {"a": 3.894, "b": 13.443, "c": 9.805}, "sites": [["Ba", "4c", 0, 0.256, 0.25], ["Cu", "4c", 0, 0.5329, 0.25], ["Sc", "4a", 0, 0, 0], ["S", "4c", 0, 0.9375, 0.25], ["S", "8f", 0, 0.3732, 0.5544]], "relaxed_in": "r²SCAN", "starting_structure": "a calculated one from the Materials Project"}, "values": {"r²SCAN_gap_without_the_coupling_eV": 1.06, "r²SCAN_gap_with_the_coupling_eV": 1.06, "valence_top_at": "Γ", "conduction_bottom_at": "zone-boundary point k = (0, 1, 0)", "valence_spin_splitting_meV": 0, "valence_spin_splitting_coefficient_α_eV_Å": 0, "conduction_spin_splitting_meV": 0, "conduction_spin_splitting_coefficient_α_eV_Å": 0}, "measured": ["Measured: band gap 2.06 eV (powder, diffuse reflection spectroscopy)."], "ground_state": {"method": "r²SCAN", "program": "dft", "energy_above_hull_meV_per_atom": 0, "magnetic_order": "none"}, "notes_on_the_results": {"notes": ["Without the coupling, the valence edge at Γ has three levels within 249 meV. With it, the second pair of levels there lies 145 meV lower than the first, and the third 249 meV lower. The closest fit to one threefold level has a split-off energy of under 1 meV. That doesn't count as a value, since unrelated levels can fit so small an energy by chance.", "Without the coupling, the conduction edge isn't a threefold level that lies clear of the other bands, so it gets no split-off energy."]}, "run_times": {"this_property": ["r²SCAN+SOC single point with band energies (12 atoms, 48 k-points, with a search for the band edges): 66 s on 16 vCPUs (AMD EPYC)."]}}